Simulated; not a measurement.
{"formula": "LaCuOS", "space_group": "P4/nmm", "property": "point defect", "of": {"defect": "Cu vacancy"}, "method": {"name": "HSE06 supercell at one k-point, with the atoms held where r²SCAN left them after a search in PBEsol, and corrected for its size", "program": "VASP 6.6.1, with our DFT code for the band gap and the permittivities, and pydefect 0.10.1 for the correction"}, "notes": ["Charges from +1 to −1 were calculated, in a supercell of 64 atoms whose images lie 11.3 Å apart. There, at one mean-value k-point, away from Γ, VASP relaxed seven defect structures with PBEsol, and then, with r²SCAN, the best at each charge that the defect held. A relaxation stops, often at its first step in the second functional, once it is predicted to gain under 4 meV more in the first or 8 meV in the second, and that gain is counted. One that runs out of steps may have up to 50 meV left. The size correction (after Kumagai and Oba) uses a static permittivity of 17 to 23 by axis.", "The remaining notes are on the crystal's structure and ground state.", "r²SCAN puts Cu's and Ag's filled d levels too high, so such a compound's gap is typically 0.6 to 1.1 eV too narrow, and can close."], "caution": "Some of these results are doubtful; see the notes after them.", "values": {"host_band_gap_eV": 2.89, "stable_charges": [0, -1], "transition_levels": [{"charges": "0/-1", "above_valence_band_eV": 0.04, "below_conduction_band_eV": 2.85, "kind": "shallow acceptor"}]}, "structure": {"origin_choice": 2, "cell": {"a": 3.98, "c": 8.536}, "sites": [["La", "2c", 0.25, 0.25, 0.3515], ["Cu", "2a", 0.75, 0.25, 0], ["O", "2b", 0.75, 0.25, 0.5], ["S", "2c", 0.25, 0.25, 0.8419]], "relaxed_in": "r²SCAN", "starting_structure": "a measured one from the Crystallography Open Database"}, "ground_state": {"method": "r²SCAN", "program": "our DFT code", "energy_above_hull_meV_per_atom": 0, "magnetic_order": "none"}, "notes_on_the_results": {"notes": ["VASP then ran HSE06 on two of the defect's structures and on the perfect cell, with the atoms held. Those are the states that were stable in r²SCAN or might become so, and the hybrid hasn't tested any other charge. The valence-band top is the perfect cell's highest level, moved by r²SCAN's step from its k-point to the true top, and the gap of 2.9 eV is HSE06's by our DFT code.", "As the Fermi level rises through the gap, the defect's charge goes from 0 to −1. (0/−1) is shallow: no deeper state of its hole was found, and a hydrogen-like model with a calculated band mass of 1.2 free-electron masses binds it by roughly 0.04 eV. No positive state was found to be stable in the gap.", "Counting from the valence-band top, the study from r²SCAN's energies, in the same gap, has (0/−1) shallow, about 0.04 eV from the valence-band top by a hydrogen-like model.", "At a charge of −1, its 4 nearest S (at first 2.40 Å away) move about 0.05 Å outwards, and its 4 nearest Cu (at first 2.81 Å away) move about 0.05 Å inwards.", "In HSE06 some of the charge is in a band at a charge of 0, so that state is left out.", "Much of the conduction-band bottom lies on La, whose 4f levels r²SCAN misplaces, so the defect's levels are less sure than usual.", "These further numbers aren't settled. A state at a charge of 0 isn't counted, since some of the charge is in a band. If it is counted, then by HSE06's own states, at 0 and −1, (0/−1) lies 0.16 eV above the valence-band top. The energy of so spread a hole depends on the cell. At its one k-point, the perfect crystal's highest filled level lies 0.11 eV below the valence-band top, and the hole gains up to 0.12 eV by exchange with itself.", "A shallow level's depth isn't the hybrid's own, since the model takes its mass and permittivity from the study in r²SCAN. HSE06 often makes so wide a gap too narrow, by a few tenths of an eV or, in the widest, by over 2 eV, so levels may lie further from one edge or both than is given, and one just inside the true gap may be missed."], "on_the_method": {"known_error": "This sort of defect wasn't checked systematically, but donors' levels deeper than 0.1 eV were 0.3 eV from measured ones on average, and anion vacancies' 0.5 eV."}}, "run_times": {"this_property": ["Our DFT code, r²SCAN single point (8 atoms, 64 k-points): 6 s on 4 vCPUs (AMD EPYC).", "Our DFT code, HSE06 single point (8 atoms, 64 k-points): 16 s on 16 vCPUs (AMD EPYC).", "Our DFT code, r²SCAN single point with band energies (8 atoms, 128 k-points, bands at 4 k-points): 6 s on 4 vCPUs (AMD EPYC).", "Our DFT code, r²SCAN DFPT Γ-point phonons, permittivity and Born charges with their ground state (8 atoms, 100 k-points, further k-points of its own for the field's response): 33 s on 16 vCPUs (AMD EPYC).", "pydefect, finite-size charge corrections, 7 runs: 2 to 4 s each on 4 vCPUs, summing to 19 s.", "Its runs, timed or not, include those on the perfect crystal, and the semilocal search for the defect's structures."]}}